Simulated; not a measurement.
{"formula": "La2Rh6B", "space_group": "Fm-3m", "property": "surface energy and work function", "of": {"face": "(1 1 0)", "termination": "half a plane of Rh, with La2Rh2B at 1.44 Å beneath it as cut"}, "method": {"name": "r²SCAN on a slab", "program": "dft", "known_error": "In our r²SCAN tests, work functions were 0.2 eV too low on average and up to 0.7 (37 faces of 16 crystals), and five elements' mean surface energies within 21% of measurement; compounds' are untested."}, "notes": ["The surface stress is rough: in our test on one face of a metal, it went from 0.8 to 1.9 N/m with the mesh and the thickness.", "The cut leaves half of one plane on each side, and a face that ends in a whole plane can have very different values.", "The cut breaks 24.3 La–Rh (2.95 Å), 24.3 Rh–Rh (3.02 Å) and 8.1 Rh–B (2.14 Å) bonds per nm², for the two new faces together.", "The slab is bare and stoichiometric. A learned potential (PET-OMat) chose its cut and starting positions, from which r²SCAN relaxed it. A reconstruction may have been missed, and no other thickness was tried."], "structure": {"cell": {"a": 8.351}, "sites": [["La", "8c", 0.25, 0.25, 0.25], ["Rh", "24e", 0.2559, 0, 0], ["B", "4a", 0, 0, 0]], "relaxed_in": "r²SCAN", "starting_structure": "a calculated one from the Alexandria database", "slab": {"atoms": 36, "thickness_A": 11.8, "surface_cell": {"a": 5.91, "b": 8.35, "gamma": 90.0}}}, "values": {"surface_energy_J_per_m2": 1.63, "work_function_eV": 3.65, "tensile_surface_stress_averaged_over_directions_N_per_m": 1.8, "outer_atoms_move_out_from_slab_middle_A": {"Rh": -0.4}}, "ground_state": {"method": "r²SCAN", "program": "dft", "energy_above_hull_meV_per_atom": 34, "magnetic_order": "none"}, "notes_on_the_results": {"notes": ["Another cut of this face gives 1.81 J/m², as the mean of its two sides.", "Another cut of this face gives 1.71 J/m²."]}, "run_times": {"this_property": ["The learned potential PET-OMat, first guess at the structure, which DFT may not use (9 atoms): 10 s on 4 vCPUs (AMD EPYC).", "The learned potential PET-OMat, screening and relaxations of candidate slabs, 3 runs (at most 112 atoms): from 21 s (1 face) to 92 s (7 faces) on 16 vCPUs, summing to 2.3 min.", "r²SCAN relaxation in a fixed cell (27 atoms, 49 k-points, cell with vacuum, 4 steps): 51 s on 4 vCPUs (Intel Xeon 6975P-C).", "r²SCAN relaxation in a fixed cell, 5 runs (cell with vacuum): from 33 s (27 atoms, 49 k-points, 5 steps) to 83 s (36 atoms, 35 k-points, 5 steps) on 16 vCPUs (Intel Xeon), summing to 4.3 min.", "r²SCAN single point, 4 runs: from 39 s (27 atoms, 100 k-points, cell with vacuum) to 3.0 min (9 atoms, 1,540 k-points) on 4 vCPUs, summing to 6.0 min.", "r²SCAN single point, 5 runs (cell with vacuum): from 54 s (36 atoms, 70 k-points) to 99 s (27 atoms, 100 k-points) on 16 vCPUs (Intel Xeon), summing to 6.3 min.", "Together these used 3.9 vCPU-hours.", "These runs were for 6 cuts of its faces together."]}}